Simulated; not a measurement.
{"formula": "La2Ru2In3", "space_group": "P-1", "property": "plasma frequency and Fermi velocity", "method": {"name": "r²SCAN", "program": "The DFT code and BoltzTraP2 26.3.1", "known_error": "In our tests on 28 metals, its plasma frequencies missed the measured ones by 13% in the median and were mostly too high, most of all in the magnets Fe and FeSn, at 1.7 and 2.6 times the measured."}, "notes": ["BoltzTraP2 interpolated the bands from 661 irreducible k-points. The sums over the Fermi surface are at 300 K, without spin–orbit coupling. The plasma frequency is Drude's, unscreened. All electrons are taken to have one mean free path λ, which isn't calculated. Correlations that make electrons heavier are left out."], "caution": "The crystal's structure or ground state is in some doubt; see the notes after the results.", "values": {"plasma_frequency_eV": 2.44, "rms_fermi_velocity_1e5_m_per_s": 4.01, "resistivity_times_mean_free_path_1e-16_ohm_m2": 35.8, "lowest_plasma_frequency_eV": 1.87, "highest_plasma_frequency_eV": 3.07, "resistivity_times_mean_free_path_along_best_axis_1e-16_ohm_m2": 24.1, "resistivity_times_mean_free_path_along_worst_axis_1e-16_ohm_m2": 54.1}, "structure": {"cell": {"a": 4.417, "b": 5.314, "c": 7.749, "alpha": 70.63, "beta": 77.83, "gamma": 75.1}, "sites": [["La", "2i", 0.4031, 0.5352, 0.7745], ["Ru", "2i", 0.4127, 0.0696, 0.203], ["In", "1a", 0, 0, 0], ["In", "2i", 0.1052, 0.1827, 0.5657]], "relaxed_in": "r²SCAN", "starting_structure": "a calculated one from the Alexandria database"}, "ground_state": {"method": "r²SCAN", "program": "dft", "energy_above_hull_meV_per_atom": 46, "magnetic_order": "none"}, "notes_on_the_results": {"notes": ["The plasma frequency is 3.07 eV at 14° from a, 2.21 at 7° from the normal to the ac plane and 1.87 at 19° from the normal to the ab plane, with a root mean square of 2.44. On their own k-mesh, these sums have 0.33 states per eV and atom at the Fermi level.", "The resistivity times λ is 24.1 × 10⁻¹⁶ Ω m² at 13° from a, 41.8 at 8° from the normal to the ac plane and 54.1 at 18° from the normal to the ab plane, with a harmonic mean of 35.8.", "The remaining notes are on the crystal's structure and ground state.", "Another structure of this formula, one built by analogy with a form of Ce₂Ru₂In₃, in space group Pnma, lies 10 meV per atom below the crystal."]}, "run_times": {"this_property": ["r²SCAN single point with band energies, 3 runs (7 atoms, 315 k-points): from 15 s (bands at 244 k-points) to 18 s (bands at 661 k-points) on 16 vCPUs (AMD EPYC), summing to 50 s.", "BoltzTraP2, band interpolation and Boltzmann transport, 2 runs (7 atoms, 3 bands): 3 s (244 irreducible k-points) and 3 s (661 irreducible k-points) on 4 vCPUs (Intel Xeon).", "Together these used 14 vCPU-minutes."]}}